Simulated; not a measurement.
{"material": "amorphous As₃₀Ge₁₁Te₄₃S₁₆", "nominal_atomic_percent": {"As": 30.0, "Ge": 11.0, "S": 16.0, "Te": 43.0}, "how_its_cells_were_made": "A learned potential (a NEP) cooled 6 melts of about 100 atoms (starting temperature 1200 K) at 0.7 K/ps, under 0.3 GPa, and another, PET-MAD, annealed them. VASP, in r²SCAN+rVV10 without spin, then relaxed each glass's atoms and volume at 0 K. The melts were cooled under a load, which was chosen to bring six trial glasses near their measured densities. So fast a quench leaves more disorder than a real glass has, and the composition may really crystallise or unmix.", "cell": "Number 2 of 6. One cell's values scatter about the glass's.", "atoms_in_the_cell": {"As": 30, "Ge": 11, "S": 16, "Te": 43}, "structure": {"method": "A learned potential's quench, last relaxed in r²SCAN+rVV10 by our DFT code.", "cubic_cell_side_angstrom": 14.672, "positions_angstrom": {"As": [[1.7, 7.33, 6.74], [12.93, 6.8, 8.82], [6.47, 3.65, 2.38], [9.03, 14.08, 9.58], [12.76, 13.25, 5.23], [8.75, 7.77, 7.17], [10.56, 13.23, 6.41], [5.96, 11.05, 9.11], [5.67, 14.11, 11.18], [11.83, 2.7, 0.73], [8.24, 5.13, 3.34], [2.37, 14.66, 4.94], [9.45, 9.71, 8.62], [3.23, 14.16, 11.69], [1.21, 6.65, 12.93], [11.88, 4.85, 11.39], [6.46, 7.87, 8.11], [11.89, 13.3, 2.86], [5.96, 12.6, 3.78], [1.47, 10.85, 4.18], [3.57, 9.7, 4.84], [5.82, 12.06, 12.58], [7.93, 11.39, 7.62], [14.35, 8.37, 5.8], [9.51, 5.4, 10.75], [0.49, 11.48, 13.82], [0.46, 8.67, 3.43], [3.55, 1.45, 8.37], [11.25, 14.36, 8.5], [9.66, 0.36, 11.8]], "Ge": [[1.66, 0.19, 7.32], [12.59, 12.58, 9.56], [11.09, 10.91, 7.19], [10.81, 12.99, 12.61], [13.2, 1.01, 5.5], [12.61, 1.22, 13.56], [3.56, 6.53, 12.09], [3.45, 4.93, 0.37], [9.52, 10.29, 4.12], [0.53, 3.37, 14.18], [2.55, 11.45, 1.99]], "S": [[13.11, 10.9, 8.14], [5.48, 13.3, 9.08], [14.29, 1.17, 7.47], [5.03, 5.39, 1.89], [11.63, 11.42, 11.22], [1.87, 10.13, 0.31], [13.33, 4.35, 0.32], [12.96, 4.58, 9.41], [4.46, 4.72, 13.1], [1.92, 6.57, 0.4], [0.9, 4.46, 12.3], [2.99, 9.19, 7.01], [2.23, 3.16, 0.96], [12.36, 13.74, 14.09], [0.18, 1.27, 13.66], [11.35, 9.73, 5.29]], "Te": [[0.07, 13.7, 10.45], [9.82, 5.55, 8.18], [11.94, 1.5, 11.07], [9.59, 7.83, 13.35], [7.31, 6.78, 14.21], [13.68, 4.69, 3.45], [6.78, 4.59, 5.55], [4.88, 8.64, 12.76], [7.38, 13.31, 14.31], [9.83, 1.97, 3.65], [4.03, 0.03, 14.16], [7.7, 10.94, 11.13], [12.83, 10.81, 2.42], [5.1, 10.92, 1.94], [2.19, 13.99, 1.41], [12.2, 7.49, 11.32], [2.83, 1.97, 10.82], [9.86, 8.49, 2.24], [11.15, 2.55, 6.0], [3.65, 5.82, 9.6], [0.74, 7.56, 9.23], [7.96, 1.74, 8.74], [8.04, 3.13, 11.08], [9.37, 12.74, 3.26], [9.85, 4.24, 14.45], [3.91, 2.17, 5.02], [6.41, 5.69, 9.57], [5.74, 0.4, 2.82], [3.27, 10.13, 10.96], [0.63, 9.95, 11.66], [7.25, 10.0, 5.41], [7.86, 2.44, 0.43], [9.4, 11.46, 14.14], [5.29, 6.82, 5.99], [2.78, 7.46, 3.62], [1.6, 12.52, 8.5], [7.3, 7.52, 2.61], [2.78, 3.59, 7.12], [7.44, 1.04, 4.91], [4.11, 12.76, 5.7], [0.05, 2.12, 3.66], [12.86, 10.26, 14.43], [13.08, 6.05, 5.8]]}}, "density": {"method": "The volume that VASP's r²SCAN+rVV10 gave after the learned potential's quench.", "known_error": "It was about 4% under the measured density in 32 chalcogenide glasses and films.", "g_per_cm3": 4.76}, "thermal_conductivity": {"method": "Calculated by the harmonic theory of Allen and Feldman, in r²SCAN+rVV10 without spin, by our plane-wave PAW DFT code. That relaxed the cell's atoms again at its volume, to 0.003 eV/Å, and found its force constants by perturbation theory, at 300 eV and Γ. They were interpolated to 4×4×4 wavevectors, with the long-ranged forces of the Born charges. A mode's diffusivity sums its couplings to the others by the heat flux, and we gave that sum's delta function a Gaussian's standard deviation of 0.38 meV, which is four spacings of the lower half of the modes. The modes have Bose–Einstein statistics, and the structure is frozen at every temperature. Anharmonicity, the long free paths of sound waves, any electrons' heat and a film's interfaces are left out.", "known_error": "It usually reads low, and it failed its check on changes. For about 35 chalcogenide glasses and films at room temperature, it gave a median of about 0.75 of the measured value, and 0.6 to 1.15 for eight in ten. Most bulk selenides read about 0.7, as did Ge₂Sb₂Te₅, the best-measured film, while one laboratory's films and two Te-rich glasses mostly read high. It followed the changes among bulk Ge–Ga–Se glasses, but among like tellurides it did worse than assuming none. Other temperatures are unchecked, and many such glasses soften or crystallise below 600 K.", "cautions": ["Some of these results are doubtful; see the notes after them."], "at_300_k_w_per_m_k": 0.135, "along_x_y_and_z_at_300_k_w_per_m_k": [0.139, 0.125, 0.141], "by_temperature_w_per_m_k": {"100 K": 0.127, "150 K": 0.132, "200 K": 0.134, "250 K": 0.135, "300 K": 0.135, "400 K": 0.136, "500 K": 0.136, "600 K": 0.136}, "notes_on_the_results": {"cautions": ["In this cell, some interpolated modes away from Γ are imaginary, and are left out."]}}, "dielectric_response": {"method": "Perturbation theory in r²SCAN+rVV10 by our DFT code, on one shifted k-point, with the ions' part from the harmonic modes at Γ. One soft mode can dominate that part in a cell.", "known_error": "These weren't checked against measurements, and defect levels in a quenched cell's gap can inflate them. In 99 chalcogenide cells the electronic constant was a median 6% above that of a method in VASP, and the static one 9%. In this cell, the program warned that the k-points may be too few for this response.", "electronic_dielectric_constant": 12.2, "static_dielectric_constant": 17.2, "mean_born_charges_e": {"As": 0.73, "Ge": 2.44, "S": -1.79, "Te": -0.46}}, "run_times": ["r²SCAN+rVV10 relaxation, perturbation theory with a field and Allen–Feldman sums in our DFT code (100 atoms): 1,059 s on 16 vCPUs (AMD EPYC)."]}